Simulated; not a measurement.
{"series": "Reduction of Ru(IV) with only water's ligands, at a net charge of q, to Ru(III), with no proton", "what_changes": "the net charge q, by protons", "about": "These values are gathered from the members' own records, and the series may have further members that aren't given here. A pair of members is compared in the methods that have both. The methods disagree on it if two put it in opposite orders, each by more than any stated margin, and it's otherwise too close to tell if one is within that margin. Signs are counted likewise. A percentage is null where the mean size is within the margin. Agreement between methods doesn't show that they're right.", "quantities": [{"quantity": "standard potential against the hydrogen electrode, in V, with 12 outer waters", "methods_and_checks": ["Single points in def2-TZVPD and SMD water, with any CCSD(T) in a local approximation (DLPNO) and near its basis limit, on B3LYP-D4's structures and vibrations of the lowest forms that a learned potential proposed, at 25 °C. Any CCSD(T) has ωB97M-V's outer waters. All methods share their arrangements, which scatter by about 6 kJ/mol a solute, so small differences between members may be chance. Against 76 potentials that were measured, or follow from measured constants, ωB97M-V's values with 12 outer waters were 0.20 V off on average (34% of their mean size), with a mean error of +0.12. The other methods' average misses were: PBE0-D3(BJ) 0.19, r²SCAN-D4 0.31, CCSD(T) 0.08 (on 12). Between like-charged cases that differ only in the ion or the ligand, the 104 changes were off by 35% of their measured mean size, and 96% of the 83 of 0.2 V or more had the right sign. Within one oxidation state, the 46 changes were off by 14% of their measured mean size, and 100% of the 35 of 0.2 V or more had the right sign. The check of ωB97M-V, whose marks were 0.3 V, 50% and 85%, was passed."], "members": [{"member": "q = +2", "note": "[RuO(H₂O)₅]²⁺ + e⁻ ⇌ [Ru(OH)₂(H₂O)₄]⁺.", "ωB97M-V": 1.09, "PBE0-D3(BJ)": 0.93, "r²SCAN-D4": 0.62}, {"member": "q = +1", "note": "[Ru(OH)₃(H₂O)₃]⁺ + e⁻ ⇌ [Ru(OH)₃(H₂O)₃].", "ωB97M-V": 0.65, "PBE0-D3(BJ)": 0.45, "r²SCAN-D4": 0.06}, {"member": "q = 0", "note": "[Ru(OH)₄(H₂O)₂] + e⁻ ⇌ [Ru(OH)₄(H₂O)₂]⁻.", "ωB97M-V": 0.35, "PBE0-D3(BJ)": 0.12, "r²SCAN-D4": -0.27}], "agreement": {"margin": 0.05, "all methods": {"on_each_member's_sign": {"agree": 2, "disagree": 1}, "on_each_pair's_order": {"agree": 3, "disagree": 0}}, "PBE0-D3(BJ) against ωB97M-V": {"on_each_member's_sign": {"agree": 3, "disagree": 0}, "on_each_pair's_order": {"agree": 3, "disagree": 0}, "mean_difference": -0.197, "mean_absolute_difference_as_percent_of_the_mean_size": 28.2, "mean_absolute_difference_in_changes_between_members_as_percent_of_their_mean_size": 9.5}, "r²SCAN-D4 against ωB97M-V": {"on_each_member's_sign": {"agree": 2, "disagree": 1}, "on_each_pair's_order": {"agree": 3, "disagree": 0}, "mean_difference": -0.56, "mean_absolute_difference_as_percent_of_the_mean_size": 80.4, "mean_absolute_difference_in_changes_between_members_as_percent_of_their_mean_size": 20.3}}}, {"quantity": "standard potential against the hydrogen electrode, in V, with no outer waters", "methods_and_checks": ["Single points in def2-TZVPD and SMD water, with any CCSD(T) in a local approximation (DLPNO) and near its basis limit, on B3LYP-D4's structures and vibrations of the lowest forms that a learned potential proposed, at 25 °C. Each species' form was chosen by ωB97M-V, allowing for outer waters, and so needn't be its lowest without them, or in another method. Against 76 potentials that were measured, or follow from measured constants, ωB97M-V's values with no outer waters were 0.47 V off on average (83% of their mean size), with a mean error of +0.43. The other methods' average misses were: PBE0-D3(BJ) 0.36, r²SCAN-D4 0.27, LC-ωPBE-D3(BJ) 0.44, CCSD(T) 0.29 (on 12). Between like-charged cases that differ only in the ion or the ligand, the 104 changes were off by 29% of their measured mean size, and 99% of the 83 of 0.2 V or more had the right sign. Within one oxidation state, the 46 changes were off by 18% of their measured mean size, and 100% of the 35 of 0.2 V or more had the right sign. The check of ωB97M-V, whose marks were 0.3 V, 50% and 85%, was missed."], "members": [{"member": "q = +2", "note": "[RuO(H₂O)₅]²⁺ + e⁻ ⇌ [Ru(OH)₂(H₂O)₄]⁺.", "ωB97M-V": 1.35, "PBE0-D3(BJ)": 0.99, "r²SCAN-D4": 0.73, "LC-ωPBE-D3(BJ)": 1.14}, {"member": "q = +1", "note": "[Ru(OH)₃(H₂O)₃]⁺ + e⁻ ⇌ [Ru(OH)₃(H₂O)₃].", "ωB97M-V": 0.74, "PBE0-D3(BJ)": 0.31, "r²SCAN-D4": -0.06, "LC-ωPBE-D3(BJ)": 0.5}, {"member": "q = 0", "note": "[Ru(OH)₄(H₂O)₂] + e⁻ ⇌ [Ru(OH)₄(H₂O)₂]⁻.", "ωB97M-V": 0.13, "PBE0-D3(BJ)": -0.31, "r²SCAN-D4": -0.69, "LC-ωPBE-D3(BJ)": -0.11}], "agreement": {"margin": 0.05, "all methods": {"on_each_member's_sign": {"agree": 1, "disagree": 2}, "on_each_pair's_order": {"agree": 3, "disagree": 0}}, "PBE0-D3(BJ) against ωB97M-V": {"on_each_member's_sign": {"agree": 2, "disagree": 1}, "on_each_pair's_order": {"agree": 3, "disagree": 0}, "mean_difference": -0.41, "mean_absolute_difference_as_percent_of_the_mean_size": 55.4, "mean_absolute_difference_in_changes_between_members_as_percent_of_their_mean_size": 6.6}, "r²SCAN-D4 against ωB97M-V": {"on_each_member's_sign": {"agree": 1, "disagree": 2}, "on_each_pair's_order": {"agree": 3, "disagree": 0}, "mean_difference": -0.747, "mean_absolute_difference_as_percent_of_the_mean_size": 100.9, "mean_absolute_difference_in_changes_between_members_as_percent_of_their_mean_size": 16.4}, "LC-ωPBE-D3(BJ) against ωB97M-V": {"on_each_member's_sign": {"agree": 2, "disagree": 1}, "on_each_pair's_order": {"agree": 3, "disagree": 0}, "mean_difference": -0.23, "mean_absolute_difference_as_percent_of_the_mean_size": 31.1, "mean_absolute_difference_in_changes_between_members_as_percent_of_their_mean_size": 2.5}}}]}